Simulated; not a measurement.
{"formula": "Ag2InAlO4", "space_group": "P-3m1", "property": "point defect", "of": {"defect": "Sr on Ag's site"}, "method": {"name": "HSE06 supercell at one k-point, with the atoms held where r²SCAN left them after a search in PBEsol, and corrected for its size", "program": "VASP 6.6.1, with our DFT code for the band gap and the permittivities, and pydefect 0.10.1 for the correction"}, "notes": ["Charges from +1 to −1 were calculated, in a supercell of 96 atoms whose images lie 10.6 Å apart. There, at one mean-value k-point, away from Γ, VASP relaxed eight defect structures with PBEsol, and then, with r²SCAN, the best at each charge that the defect held. A relaxation stops, often at its first step in the second functional, once it is predicted to gain under 4 meV more in the first or 8 meV in the second, and that gain is counted. One that runs out of steps may have up to 50 meV left. The size correction (after Kumagai and Oba) uses a static permittivity of 7.8 to 10.8 by axis.", "Only the nearest neighbours are listed, so longer bonds may be left out.", "A shallow level's depth isn't the hybrid's own, since the model takes its mass and permittivity from the study in r²SCAN.", "The remaining notes are on the crystal's structure and ground state.", "r²SCAN puts Cu's and Ag's filled d levels too high, so such a compound's gap is typically 0.8 to 1.5 eV too narrow, and can close."], "caution": "Some of these results are doubtful; see the notes after them.", "structure": {"cell": {"a": 3.071, "c": 12.557}, "sites": [["Ag", "2d", "1/3", "2/3", 0.2604], ["In", "1a", 0, 0, 0], ["Al", "1b", 0, 0, 0.5], ["O", "2d", "1/3", "2/3", 0.094], ["O", "2d", "1/3", "2/3", 0.4279]], "relaxed_in": "r²SCAN", "starting_structure": "a calculated one from the Open Quantum Materials Database"}, "values": {"host_band_gap_eV": 2.04, "stable_charges": [1, 0], "transition_levels": [{"charges": "+1/0", "above_valence_band_eV": 1.99, "below_conduction_band_eV": 0.06, "kind": "shallow donor"}]}, "ground_state": {"method": "r²SCAN", "program": "our DFT code", "energy_above_hull_meV_per_atom": 96, "magnetic_order": "none"}, "notes_on_the_results": {"notes": ["VASP then ran HSE06 on two of the defect's structures and on the perfect cell, with the atoms held. Those are the states that were stable in r²SCAN or might become so, and the hybrid hasn't tested any other charge. The valence-band top is the perfect cell's highest level, moved by r²SCAN's step from its k-point to the true top, and the gap of 2.0 eV is HSE06's by our DFT code.", "As the Fermi level rises through the gap, the defect's charge goes from +1 to 0. (+1/0) is shallow: no deeper state of its electron was found, and a hydrogen-like model with a calculated band mass of 0.39 free-electron masses binds it by roughly 0.057 eV. No negative state was found to be stable in the gap.", "Counting from the valence-band top, the study from r²SCAN's energies, in the same gap, has (+1/0) shallow, about 0.057 eV from the conduction-band bottom by a hydrogen-like model.", "At a charge of +1, it has 2 O at 2.24 to 2.30 Å, where Ag had 2 O at 2.10 Å.", "In HSE06 some of the charge is in a band at a charge of 0, so that state is left out.", "At a charge of −1 the extra electrons spread widely from each of the search's usual starting structures that settled in PBEsol, whose conduction band lies too low. So three distorted starting structures were relaxed again at a k-point where that band lies 0.79 eV higher. None gave a settled structure with those electrons localised in the gap. A DX centre isn't ruled out.", "These further numbers aren't settled. A state at a charge of 0 isn't counted, since some of the charge is in a band. If it is counted, then by HSE06's own states, at +1 and 0, (+1/0) lies 0.26 eV inside the conduction band. The energy of so spread an electron depends on the cell. At its one k-point, the perfect crystal's lowest empty level lies 0.48 eV above the conduction-band bottom, and the electron gains up to 0.11 eV by exchange with itself."], "on_the_method": {"known_error": "Twenty donors' levels were 0.13 eV from measured ones on average, but the eight deeper than 0.1 eV were 0.3 off and the worst 1.2."}}, "run_times": {"this_property": ["Our DFT code, r²SCAN single point (8 atoms, 144 k-points): 8 s on 4 vCPUs (Intel Xeon).", "Our DFT code, HSE06 single point with band energies (8 atoms, 225 k-points, bands at 2 k-points): 27 s on 16 vCPUs (AMD EPYC).", "Our DFT code, r²SCAN single point with band energies (8 atoms, 225 k-points, bands at 4 k-points): 9 s on 4 vCPUs (Intel Xeon).", "Our DFT code, r²SCAN DFPT Γ-point phonons, permittivity and Born charges with their ground state (8 atoms, 225 k-points, further k-points of its own for the field's response): 31 s on 16 vCPUs (AMD EPYC).", "pydefect, finite-size charge corrections, 8 runs: 2 to 3 s each on 4 vCPUs, summing to 18 s.", "Its runs, timed or not, include those on the perfect crystal, and the semilocal search for the defect's structures."]}}